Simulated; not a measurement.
{"series": "X• + HF → X–F + H (X is the site's own atom), at the dangling bond that H123 leaves in a stack of SiO₂ on Si(110), and in stacks of the same bonding, by the channel's share of Ge", "what_changes": "the channel's share of Ge", "about": "These values are gathered from the members' own records, and the series may have further members that aren't given here. A pair of members is compared in the methods that have both. The methods disagree on it if two put it in opposite orders, each by more than any stated margin, and it's otherwise too close to tell if one is within that margin. Signs are counted likewise. A percentage is null where the mean size is within the margin. Agreement between methods doesn't show that they're right.", "quantities": [{"quantity": "the barrier from the start, in eV", "methods_and_checks": ["Plane-wave PAW DFT, with waves that fade out about a cutoff of 510 eV and end at 561, the one k-point (¼, ¼, ¼) and 0.01 eV of Gaussian smearing. A learned potential proposed each route, and r²SCAN and HSE06 each relaxed its ends and its elastic band, unless a member's note says otherwise. The other hybrids are single points on HSE06's path, and the other functionals on r²SCAN's. Each member has its own lowest route, so the partner atoms can differ, as well as what the series changes. A route has a start and an end. Each is this route's own local minimum, with the reactants or the products side by side, and their lowest form can lie well under it. A site alone was relaxed once from the clean stack's structure, with no search for lower forms. Against 10 measured activation energies of H₂'s reaction with dangling bonds and of the H's loss, with zero-point terms, HSE06 was 0.35 eV off on average (16% of their size). That missed our marks, but beat predicting no change between like cases. The others' mean misses were: HISS 0.36 eV (17%), r²SCAN 0.39 eV (18%). At the Si and Ge of a channel, its barriers counted from H₂ in the gas were on average 0.33 eV too low (21%), and its energies to free an H atom 0.48 eV too high (18%). Some of the measured barriers count from H₂ dissolved in the oxide, which could move that first error by 0.1 eV (6%) either way. Those are all in Si, SiGe, SiC or SiO₂, and no other material's, passivant's or step's energy was checked."], "members": [{"member": "0%: a dangling bond on Si, backed by two O and one Si, with Si", "note": "In HSE06 and r²SCAN the H that is given off ends bonded to Si113, and not as a free atom. In HSE06 the path from the start has to climb at least 0.74 eV out of a well past the top, which is more than its barrier. So no rate is given that way. In HSE06 the path passes a well of at least 0.74 eV, so it is more than one step, and only one of its tops was climbed. In r²SCAN the path from the start has to climb at least 0.73 eV out of a well past the top, which is more than its barrier. So no rate is given that way. In r²SCAN the path passes a well of at least 0.73 eV, so it is more than one step, and only one of its tops was climbed.", "HSE06": 0.21, "HISS": 0.3, "LC-ωPBE": 0.47, "r²SCAN": 0.18, "r²SCAN+rVV10": 0.17, "RPBE": 0.07}, {"member": "25%: a dangling bond on Si, backed by two O and one Si, with Si₀.₇₅Ge₀.₂₅", "HSE06": 0.86, "HISS": 0.95, "LC-ωPBE": 0.81, "r²SCAN": 0.78, "r²SCAN+rVV10": 0.79, "RPBE": 0.64}], "agreement": {"margin": 0.05, "all methods": {"on_each_member's_sign": {"agree": 2, "disagree": 0}, "on_each_pair's_order": {"agree": 1, "disagree": 0}}, "HISS against HSE06": {"on_each_member's_sign": {"agree": 2, "disagree": 0}, "on_each_pair's_order": {"agree": 1, "disagree": 0}, "mean_difference": 0.09, "mean_absolute_difference_as_percent_of_the_mean_size": 16.8, "mean_absolute_difference_in_changes_between_members_as_percent_of_their_mean_size": 0.0}, "LC-ωPBE against HSE06": {"on_each_member's_sign": {"agree": 2, "disagree": 0}, "on_each_pair's_order": {"agree": 1, "disagree": 0}, "mean_difference": 0.105, "mean_absolute_difference_as_percent_of_the_mean_size": 29.0, "mean_absolute_difference_in_changes_between_members_as_percent_of_their_mean_size": 47.7}, "r²SCAN against HSE06": {"on_each_member's_sign": {"agree": 2, "disagree": 0}, "on_each_pair's_order": {"agree": 1, "disagree": 0}, "mean_difference": -0.055, "mean_absolute_difference_as_percent_of_the_mean_size": 10.3, "mean_absolute_difference_in_changes_between_members_as_percent_of_their_mean_size": 7.7}, "r²SCAN+rVV10 against HSE06": {"on_each_member's_sign": {"agree": 2, "disagree": 0}, "on_each_pair's_order": {"agree": 1, "disagree": 0}, "mean_difference": -0.055, "mean_absolute_difference_as_percent_of_the_mean_size": 10.3, "mean_absolute_difference_in_changes_between_members_as_percent_of_their_mean_size": 4.6}, "RPBE against HSE06": {"on_each_member's_sign": {"agree": 2, "disagree": 0}, "on_each_pair's_order": {"agree": 1, "disagree": 0}, "mean_difference": -0.18, "mean_absolute_difference_as_percent_of_the_mean_size": 33.6, "mean_absolute_difference_in_changes_between_members_as_percent_of_their_mean_size": 12.3}}}, {"quantity": "the reverse barrier, in eV", "methods_and_checks": ["Plane-wave PAW DFT, with waves that fade out about a cutoff of 510 eV and end at 561, the one k-point (¼, ¼, ¼) and 0.01 eV of Gaussian smearing. A learned potential proposed each route, and r²SCAN and HSE06 each relaxed its ends and its elastic band, unless a member's note says otherwise. The other hybrids are single points on HSE06's path, and the other functionals on r²SCAN's. Each member has its own lowest route, so the partner atoms can differ, as well as what the series changes. A route has a start and an end. Each is this route's own local minimum, with the reactants or the products side by side, and their lowest form can lie well under it. A site alone was relaxed once from the clean stack's structure, with no search for lower forms. Against 10 measured activation energies of H₂'s reaction with dangling bonds and of the H's loss, with zero-point terms, HSE06 was 0.35 eV off on average (16% of their size). That missed our marks, but beat predicting no change between like cases. The others' mean misses were: HISS 0.36 eV (17%), r²SCAN 0.39 eV (18%). At the Si and Ge of a channel, its barriers counted from H₂ in the gas were on average 0.33 eV too low (21%), and its energies to free an H atom 0.48 eV too high (18%). Some of the measured barriers count from H₂ dissolved in the oxide, which could move that first error by 0.1 eV (6%) either way. Those are all in Si, SiGe, SiC or SiO₂, and no other material's, passivant's or step's energy was checked."], "members": [{"member": "0%: a dangling bond on Si, backed by two O and one Si, with Si", "note": "In HSE06 and r²SCAN the H that is given off ends bonded to Si113, and not as a free atom. In HSE06 the path from the start has to climb at least 0.74 eV out of a well past the top, which is more than its barrier. So no rate is given that way. In HSE06 the path passes a well of at least 0.74 eV, so it is more than one step, and only one of its tops was climbed. In r²SCAN the path from the start has to climb at least 0.73 eV out of a well past the top, which is more than its barrier. So no rate is given that way. In r²SCAN the path passes a well of at least 0.73 eV, so it is more than one step, and only one of its tops was climbed.", "HSE06": 1.32, "HISS": 1.46, "LC-ωPBE": 1.48, "r²SCAN": 1.39, "r²SCAN+rVV10": 1.35, "RPBE": 1.16}, {"member": "25%: a dangling bond on Si, backed by two O and one Si, with Si₀.₇₅Ge₀.₂₅", "HSE06": 1.8, "HISS": 2.01, "LC-ωPBE": 1.88, "r²SCAN": 1.73, "r²SCAN+rVV10": 1.73, "RPBE": 1.54}], "agreement": {"margin": 0.05, "all methods": {"on_each_member's_sign": {"agree": 2, "disagree": 0}, "on_each_pair's_order": {"agree": 1, "disagree": 0}}, "HISS against HSE06": {"on_each_member's_sign": {"agree": 2, "disagree": 0}, "on_each_pair's_order": {"agree": 1, "disagree": 0}, "mean_difference": 0.175, "mean_absolute_difference_as_percent_of_the_mean_size": 11.2, "mean_absolute_difference_in_changes_between_members_as_percent_of_their_mean_size": 14.6}, "LC-ωPBE against HSE06": {"on_each_member's_sign": {"agree": 2, "disagree": 0}, "on_each_pair's_order": {"agree": 1, "disagree": 0}, "mean_difference": 0.12, "mean_absolute_difference_as_percent_of_the_mean_size": 7.7, "mean_absolute_difference_in_changes_between_members_as_percent_of_their_mean_size": 16.7}, "r²SCAN against HSE06": {"on_each_member's_sign": {"agree": 2, "disagree": 0}, "on_each_pair's_order": {"agree": 1, "disagree": 0}, "mean_difference": 0.0, "mean_absolute_difference_as_percent_of_the_mean_size": 4.5, "mean_absolute_difference_in_changes_between_members_as_percent_of_their_mean_size": 29.2}, "r²SCAN+rVV10 against HSE06": {"on_each_member's_sign": {"agree": 2, "disagree": 0}, "on_each_pair's_order": {"agree": 1, "disagree": 0}, "mean_difference": -0.02, "mean_absolute_difference_as_percent_of_the_mean_size": 3.2, "mean_absolute_difference_in_changes_between_members_as_percent_of_their_mean_size": 20.8}, "RPBE against HSE06": {"on_each_member's_sign": {"agree": 2, "disagree": 0}, "on_each_pair's_order": {"agree": 1, "disagree": 0}, "mean_difference": -0.21, "mean_absolute_difference_as_percent_of_the_mean_size": 13.5, "mean_absolute_difference_in_changes_between_members_as_percent_of_their_mean_size": 20.8}}}, {"quantity": "the reaction energy, in eV", "methods_and_checks": ["Plane-wave PAW DFT, with waves that fade out about a cutoff of 510 eV and end at 561, the one k-point (¼, ¼, ¼) and 0.01 eV of Gaussian smearing. A learned potential proposed each route, and r²SCAN and HSE06 each relaxed its ends and its elastic band, unless a member's note says otherwise. The other hybrids are single points on HSE06's path, and the other functionals on r²SCAN's. Each member has its own lowest route, so the partner atoms can differ, as well as what the series changes. A route has a start and an end. Each is this route's own local minimum, with the reactants or the products side by side, and their lowest form can lie well under it. A site alone was relaxed once from the clean stack's structure, with no search for lower forms. Against 10 measured activation energies of H₂'s reaction with dangling bonds and of the H's loss, with zero-point terms, HSE06 was 0.35 eV off on average (16% of their size). That missed our marks, but beat predicting no change between like cases. The others' mean misses were: HISS 0.36 eV (17%), r²SCAN 0.39 eV (18%). At the Si and Ge of a channel, its barriers counted from H₂ in the gas were on average 0.33 eV too low (21%), and its energies to free an H atom 0.48 eV too high (18%). Some of the measured barriers count from H₂ dissolved in the oxide, which could move that first error by 0.1 eV (6%) either way. Those are all in Si, SiGe, SiC or SiO₂, and no other material's, passivant's or step's energy was checked."], "members": [{"member": "0%: a dangling bond on Si, backed by two O and one Si, with Si", "note": "In HSE06 and r²SCAN the H that is given off ends bonded to Si113, and not as a free atom. In HSE06 the path from the start has to climb at least 0.74 eV out of a well past the top, which is more than its barrier. So no rate is given that way. In HSE06 the path passes a well of at least 0.74 eV, so it is more than one step, and only one of its tops was climbed. In r²SCAN the path from the start has to climb at least 0.73 eV out of a well past the top, which is more than its barrier. So no rate is given that way. In r²SCAN the path passes a well of at least 0.73 eV, so it is more than one step, and only one of its tops was climbed.", "HSE06": -1.11, "HISS": -1.16, "LC-ωPBE": -1.02, "r²SCAN": -1.21, "r²SCAN+rVV10": -1.18, "RPBE": -1.08}, {"member": "25%: a dangling bond on Si, backed by two O and one Si, with Si₀.₇₅Ge₀.₂₅", "HSE06": -0.94, "HISS": -1.06, "LC-ωPBE": -1.07, "r²SCAN": -0.95, "r²SCAN+rVV10": -0.95, "RPBE": -0.89}], "agreement": {"margin": 0.05, "all methods": {"on_each_member's_sign": {"agree": 2, "disagree": 0}, "on_each_pair's_order": {"agree": 0, "disagree": 0, "too_close_to_tell": 1}}, "HISS against HSE06": {"on_each_member's_sign": {"agree": 2, "disagree": 0}, "on_each_pair's_order": {"agree": 1, "disagree": 0}, "mean_difference": -0.085, "mean_absolute_difference_as_percent_of_the_mean_size": 8.3, "mean_absolute_difference_in_changes_between_members_as_percent_of_their_mean_size": 41.2}, "LC-ωPBE against HSE06": {"on_each_member's_sign": {"agree": 2, "disagree": 0}, "on_each_pair's_order": {"agree": 0, "disagree": 0, "too_close_to_tell": 1}, "mean_difference": -0.02, "mean_absolute_difference_as_percent_of_the_mean_size": 10.7, "mean_absolute_difference_in_changes_between_members_as_percent_of_their_mean_size": 129.4}, "r²SCAN against HSE06": {"on_each_member's_sign": {"agree": 2, "disagree": 0}, "on_each_pair's_order": {"agree": 1, "disagree": 0}, "mean_difference": -0.055, "mean_absolute_difference_as_percent_of_the_mean_size": 5.4, "mean_absolute_difference_in_changes_between_members_as_percent_of_their_mean_size": 52.9}, "r²SCAN+rVV10 against HSE06": {"on_each_member's_sign": {"agree": 2, "disagree": 0}, "on_each_pair's_order": {"agree": 1, "disagree": 0}, "mean_difference": -0.04, "mean_absolute_difference_as_percent_of_the_mean_size": 3.9, "mean_absolute_difference_in_changes_between_members_as_percent_of_their_mean_size": 35.3}, "RPBE against HSE06": {"on_each_member's_sign": {"agree": 2, "disagree": 0}, "on_each_pair's_order": {"agree": 1, "disagree": 0}, "mean_difference": 0.04, "mean_absolute_difference_as_percent_of_the_mean_size": 3.9, "mean_absolute_difference_in_changes_between_members_as_percent_of_their_mean_size": 11.8}}}, {"quantity": "the top's height over the separated reactants, with the site neutral, any molecule in the gas and any carrier at the band edge of the material that each member names, in eV", "methods_and_checks": ["Plane-wave PAW DFT, with waves that fade out about a cutoff of 510 eV and end at 561, the one k-point (¼, ¼, ¼) and 0.01 eV of Gaussian smearing. A learned potential proposed each route, and r²SCAN and HSE06 each relaxed its ends and its elastic band, unless a member's note says otherwise. The other hybrids are single points on HSE06's path, and the other functionals on r²SCAN's. Each member has its own lowest route, so the partner atoms can differ, as well as what the series changes. A route has a start and an end. Each is this route's own local minimum, with the reactants or the products side by side, and their lowest form can lie well under it. A site alone was relaxed once from the clean stack's structure, with no search for lower forms. Against 10 measured activation energies of H₂'s reaction with dangling bonds and of the H's loss, with zero-point terms, HSE06 was 0.35 eV off on average (16% of their size). That missed our marks, but beat predicting no change between like cases. The others' mean misses were: HISS 0.36 eV (17%), r²SCAN 0.39 eV (18%). At the Si and Ge of a channel, its barriers counted from H₂ in the gas were on average 0.33 eV too low (21%), and its energies to free an H atom 0.48 eV too high (18%). Some of the measured barriers count from H₂ dissolved in the oxide, which could move that first error by 0.1 eV (6%) either way. Those are all in Si, SiGe, SiC or SiO₂, and no other material's, passivant's or step's energy was checked."], "members": [{"member": "0%: a dangling bond on Si, backed by two O and one Si, with Si", "note": "In HSE06 and r²SCAN the H that is given off ends bonded to Si113, and not as a free atom. In HSE06 the path from the start has to climb at least 0.74 eV out of a well past the top, which is more than its barrier. So no rate is given that way. In HSE06 the path passes a well of at least 0.74 eV, so it is more than one step, and only one of its tops was climbed. In r²SCAN the path from the start has to climb at least 0.73 eV out of a well past the top, which is more than its barrier. So no rate is given that way. In r²SCAN the path passes a well of at least 0.73 eV, so it is more than one step, and only one of its tops was climbed.", "HSE06": 0.23, "HISS": 0.31, "LC-ωPBE": 0.44, "r²SCAN": 0.01, "r²SCAN+rVV10": -0.15, "RPBE": 0.46}, {"member": "25%: a dangling bond on Si, backed by two O and one Si, with Si₀.₇₅Ge₀.₂₅", "HSE06": 1.3, "HISS": 1.33, "LC-ωPBE": 1.2, "r²SCAN": 0.98, "r²SCAN+rVV10": 0.83, "RPBE": 1.53}], "agreement": {"margin": 0.05, "all methods": {"on_each_member's_sign": {"agree": 1, "disagree": 1}, "on_each_pair's_order": {"agree": 1, "disagree": 0}}, "HISS against HSE06": {"on_each_member's_sign": {"agree": 2, "disagree": 0}, "on_each_pair's_order": {"agree": 1, "disagree": 0}, "mean_difference": 0.055, "mean_absolute_difference_as_percent_of_the_mean_size": 7.2, "mean_absolute_difference_in_changes_between_members_as_percent_of_their_mean_size": 4.7}, "LC-ωPBE against HSE06": {"on_each_member's_sign": {"agree": 2, "disagree": 0}, "on_each_pair's_order": {"agree": 1, "disagree": 0}, "mean_difference": 0.055, "mean_absolute_difference_as_percent_of_the_mean_size": 20.3, "mean_absolute_difference_in_changes_between_members_as_percent_of_their_mean_size": 29.0}, "r²SCAN against HSE06": {"on_each_member's_sign": {"agree": 1, "disagree": 0, "too_close_to_tell": 1}, "on_each_pair's_order": {"agree": 1, "disagree": 0}, "mean_difference": -0.27, "mean_absolute_difference_as_percent_of_the_mean_size": 35.3, "mean_absolute_difference_in_changes_between_members_as_percent_of_their_mean_size": 9.3}, "r²SCAN+rVV10 against HSE06": {"on_each_member's_sign": {"agree": 1, "disagree": 1}, "on_each_pair's_order": {"agree": 1, "disagree": 0}, "mean_difference": -0.425, "mean_absolute_difference_as_percent_of_the_mean_size": 55.6, "mean_absolute_difference_in_changes_between_members_as_percent_of_their_mean_size": 8.4}, "RPBE against HSE06": {"on_each_member's_sign": {"agree": 2, "disagree": 0}, "on_each_pair's_order": {"agree": 1, "disagree": 0}, "mean_difference": 0.23, "mean_absolute_difference_as_percent_of_the_mean_size": 30.1, "mean_absolute_difference_in_changes_between_members_as_percent_of_their_mean_size": 0.0}}}, {"quantity": "the reaction energy between the separated reactants and products, in eV", "methods_and_checks": ["Plane-wave PAW DFT, with waves that fade out about a cutoff of 510 eV and end at 561, the one k-point (¼, ¼, ¼) and 0.01 eV of Gaussian smearing. A learned potential proposed each route, and r²SCAN and HSE06 each relaxed its ends and its elastic band, unless a member's note says otherwise. The other hybrids are single points on HSE06's path, and the other functionals on r²SCAN's. Each member has its own lowest route, so the partner atoms can differ, as well as what the series changes. A route has a start and an end. Each is this route's own local minimum, with the reactants or the products side by side, and their lowest form can lie well under it. A site alone was relaxed once from the clean stack's structure, with no search for lower forms. Against 10 measured activation energies of H₂'s reaction with dangling bonds and of the H's loss, with zero-point terms, HSE06 was 0.35 eV off on average (16% of their size). That missed our marks, but beat predicting no change between like cases. The others' mean misses were: HISS 0.36 eV (17%), r²SCAN 0.39 eV (18%). At the Si and Ge of a channel, its barriers counted from H₂ in the gas were on average 0.33 eV too low (21%), and its energies to free an H atom 0.48 eV too high (18%). Some of the measured barriers count from H₂ dissolved in the oxide, which could move that first error by 0.1 eV (6%) either way. Those are all in Si, SiGe, SiC or SiO₂, and no other material's, passivant's or step's energy was checked."], "members": [{"member": "0%: a dangling bond on Si, backed by two O and one Si, with Si", "note": "In HSE06 and r²SCAN the H that is given off ends bonded to Si113, and not as a free atom. In HSE06 the path from the start has to climb at least 0.74 eV out of a well past the top, which is more than its barrier. So no rate is given that way. In HSE06 the path passes a well of at least 0.74 eV, so it is more than one step, and only one of its tops was climbed. In r²SCAN the path from the start has to climb at least 0.73 eV out of a well past the top, which is more than its barrier. So no rate is given that way. In r²SCAN the path passes a well of at least 0.73 eV, so it is more than one step, and only one of its tops was climbed.", "HSE06": -0.58, "HISS": -0.74, "LC-ωPBE": -0.74, "r²SCAN": -0.69, "r²SCAN+rVV10": -0.77, "RPBE": -0.21}, {"member": "25%: a dangling bond on Si, backed by two O and one Si, with Si₀.₇₅Ge₀.₂₅", "HSE06": -0.57, "HISS": -0.73, "LC-ωPBE": -0.74, "r²SCAN": -0.68, "r²SCAN+rVV10": -0.76, "RPBE": -0.19}], "agreement": {"margin": 0.05, "all methods": {"on_each_member's_sign": {"agree": 2, "disagree": 0}, "on_each_pair's_order": {"agree": 0, "disagree": 0, "too_close_to_tell": 1}}, "HISS against HSE06": {"on_each_member's_sign": {"agree": 2, "disagree": 0}, "on_each_pair's_order": {"agree": 0, "disagree": 0, "too_close_to_tell": 1}, "mean_difference": -0.16, "mean_absolute_difference_as_percent_of_the_mean_size": 27.8, "mean_absolute_difference_in_changes_between_members_as_percent_of_their_mean_size": null}, "LC-ωPBE against HSE06": {"on_each_member's_sign": {"agree": 2, "disagree": 0}, "on_each_pair's_order": {"agree": 0, "disagree": 0, "too_close_to_tell": 1}, "mean_difference": -0.165, "mean_absolute_difference_as_percent_of_the_mean_size": 28.7, "mean_absolute_difference_in_changes_between_members_as_percent_of_their_mean_size": null}, "r²SCAN against HSE06": {"on_each_member's_sign": {"agree": 2, "disagree": 0}, "on_each_pair's_order": {"agree": 0, "disagree": 0, "too_close_to_tell": 1}, "mean_difference": -0.11, "mean_absolute_difference_as_percent_of_the_mean_size": 19.1, "mean_absolute_difference_in_changes_between_members_as_percent_of_their_mean_size": null}, "r²SCAN+rVV10 against HSE06": {"on_each_member's_sign": {"agree": 2, "disagree": 0}, "on_each_pair's_order": {"agree": 0, "disagree": 0, "too_close_to_tell": 1}, "mean_difference": -0.19, "mean_absolute_difference_as_percent_of_the_mean_size": 33.0, "mean_absolute_difference_in_changes_between_members_as_percent_of_their_mean_size": null}, "RPBE against HSE06": {"on_each_member's_sign": {"agree": 2, "disagree": 0}, "on_each_pair's_order": {"agree": 0, "disagree": 0, "too_close_to_tell": 1}, "mean_difference": 0.375, "mean_absolute_difference_as_percent_of_the_mean_size": 65.2, "mean_absolute_difference_in_changes_between_members_as_percent_of_their_mean_size": null}}}]}